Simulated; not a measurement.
{"formula": "GaAs", "space_group": "F-43m", "property": "point defect", "of": {"defect": "Pb on Ga's site"}, "method": {"name": "DD-RSH-CAM supercell at one k-point, with the atoms relaxed from where r²SCAN left them after a search in PBEsol, and corrected for its size, with r²SCAN's changes of energy in a larger supercell of 128 atoms", "program": "VASP 6.6.1, with our DFT code for the band gap and the permittivities, and pydefect 0.10.1 for the correction", "known_error": "This sort of defect wasn't checked systematically, but donors' levels deeper than 0.1 eV were 0.4 eV from measured ones on average, and anion vacancies' 0.2 eV; those tests had no larger supercell and no relaxation in the hybrid. This method failed a later check on impurities of many sorts, though it would have passed without the cases in Ge. It missed 6 of 24 measured levels, and we allowed at most a fifth. With each missed one put at a band edge, it was off by 19% of the gap on average, and a guess of mid-gap by 28%. That leaves out 82 more, which it hadn't settled or hadn't been run for. Of the 17 in hosts other than Ge it missed 3, and was off by 14%, against that guess's 25%."}, "notes": ["Charges from +1 to −1 were calculated, in a supercell of 54 atoms whose images lie 12.0 Å apart. There, at one mean-value k-point, away from Γ, VASP relaxed eleven defect structures with PBEsol, and then, with r²SCAN, the best at each charge that the defect held. A relaxation stops, often at its first step in the second functional, once it is predicted to gain under 4 meV more in the first or 8 meV in the second, and that gain is counted. One that runs out of steps may have up to 50 meV left. The size correction (after Kumagai and Oba) uses a static permittivity of 13.6.", "Spin–orbit coupling is left out, and could move a level in the 6p shell of Pb by half an eV or more, though hardly one in its 6s shell.", "Only the nearest neighbours are listed, so longer bonds may be left out."], "caution": "Some of these results are doubtful; see the notes after them.", "structure": {"cell": {"a": 5.666}, "sites": [["Ga", "4a", 0, 0, 0], ["As", "4c", 0.25, 0.25, 0.25]], "relaxed_in": "r²SCAN", "starting_structure": "a measured one from the Crystallography Open Database"}, "values": {"host_band_gap_eV": 1.53, "stable_charges": [1, 0], "transition_levels": [{"charges": "+1/0", "above_valence_band_eV": 1.43, "below_conduction_band_eV": 0.1}]}, "measured": ["Measured on GaAs (F-43m): defect level below the conduction band 0.00577 eV (for Pb, donor).", "Measured on GaAs (F-43m): defect level below the conduction band 0.005752 eV (for Pb, donor, Ga site).", "Measured on GaAs (F-43m): defect level below the conduction band 0.0058 eV (for Pb, donor).", "Measured on GaAs (F-43m): defect level below the conduction band 5.752 meV, or 0.005752 eV (for Pb, donor, Ga site)."], "ground_state": {"method": "r²SCAN", "program": "our DFT code", "energy_above_hull_meV_per_atom": 0, "magnetic_order": "none"}, "notes_on_the_results": {"notes": ["VASP then relaxed the perfect cell and three of the defect's structures in DD-RSH-CAM, on the same lattice. The perfect cell's atoms hardly moved. The valence-band top is the perfect cell's highest level, moved by r²SCAN's step from its k-point to the true top, and the gap of 1.5 eV is DD-RSH-CAM's by our DFT code. DD-RSH-CAM's share of exact exchange falls from 100% at short range to 9% at long range, which is the inverse of the crystal's electronic permittivity, and is half way between at 0.4 Å.", "With r²SCAN, VASP also relaxed the states that are stable or nearly so in a larger supercell, of 128 atoms whose images lie 16.0 Å apart, and corrected them likewise. That changed their energies by −0.01 eV at +1, −0.14 eV at 0 and −0.09 eV at −1. DD-RSH-CAM wasn't run in that cell, and its energies at those charges are given the same changes. A still larger cell might move a level by up to as much again, either way.", "As the Fermi level rises through the gap, the defect's charge goes from +1 to 0. (+1/0) lies 1.43 eV above the valence-band top and 0.10 eV below the conduction-band bottom. No negative state was found to be stable in the gap (though the crossing (0/−1) lies only 0.12 eV inside the conduction band).", "Counting from the valence-band top, the study from r²SCAN's energies, in HSE06's gap of 1.4 eV, has (+1/0) at 1.18 eV. That puts (+1/0) 0.17 eV below HSE06's conduction-band bottom.", "At a charge of +1, it has 4 As at 2.63 Å, where Ga had 4 As at 2.45 Å. At a charge of 0, with one unpaired electron and 83% of the atoms' spin on one Pb and four As, it has 4 As at 2.70 Å, where Ga had 4 As at 2.45 Å.", "At a charge of −1 it can rearrange, but the best such structure that was found misses being stable by 0.12 eV where it comes nearest: it has 4 As at 2.76 to 3.02 Å, where Ga had 4 As at 2.45 Å, and lies 0.7 Å off the site, and one As atom has moved 1.2 Å away from the defect's site.", "The defect's own relaxation in DD-RSH-CAM gained 0.01 eV at +1, 0.01 eV at 0 and 0.01 eV at −1.", "The functionals r²SCAN, HSE06 and DD-RSH-CAM agree that this defect can turn positive (a donor level), and that it is stable at a charge of +1 and 0. A level counts here however deep it is, and needn't dope the crystal. Further charges may be stable in HSE06. The one level that can be compared is (+1/0): r²SCAN and DD-RSH-CAM put it 87% and 93% of the way up their gaps, and differ by 6% of the gap. Levels that aren't settled in HSE06 are left out of this comparison, and the functionals may differ more on those. These results aren't independent: each hybrid starts from r²SCAN's structures and spins and tries no other charge, and r²SCAN takes HSE06's band edges.", "Across a series of dopants on Ga's site in this crystal, r²SCAN, HSE06 and DD-RSH-CAM mostly agree on the trend of the levels that all three give as values. Among 19 dopants, 142 pairs of those levels have the same charges and lie at least 5% of the gap apart in some functional, and all three put 128 of these pairs in the same order. That leaves out any level that one of them doesn't settle, on which they may agree less. On whether a dopant can turn positive, negative, both or neither anywhere in the gap, they agree for 26 of the 29 whose stable charges all three give.", "The remaining notes are on the crystal's structure and ground state.", "At its size, the gap in r²SCAN is typically 20 to 40% too narrow, by our tests, and can be under half the real one."]}, "run_times": {"this_property": ["Our DFT code, r²SCAN DFPT permittivity and Born charges with their ground state (2 atoms, 8×8×8 k-mesh, further k-points of its own for the field's response): 8 s on 4 vCPUs (Intel Xeon).", "Our DFT code, RPA@r²SCAN dielectric matrix at one q-point with its ground state (2 atoms, 2×2×2 k-mesh, 408 empty bands, 150 eV screening cutoff): 3 s on 4 vCPUs (Intel Xeon).", "Our DFT code, DD-RSH-CAM single point (2 atoms, 7×7×7 k-mesh): 7 s on 16 vCPUs (Intel Xeon).", "Our DFT code, DD-RSH-CAM's screened stand-in single point with band energies (2 atoms, 7×7×7 k-mesh, bands at 1 k-point): 9 s on 16 vCPUs (Intel Xeon).", "Our DFT code, r²SCAN single point (2 atoms, 6×6×6 k-mesh): 3 s on 4 vCPUs (AMD EPYC).", "Our DFT code, HSE06 single point with band energies (2 atoms, 7×7×7 k-mesh, bands at 1 k-point): 8 s on 16 vCPUs (AMD EPYC).", "Our DFT code, r²SCAN single point with band energies (2 atoms, 7×7×7 k-mesh, bands at 4 k-points): 4 s on 4 vCPUs (AMD EPYC).", "Our DFT code, r²SCAN DFPT Γ-point phonons, permittivity and Born charges with their ground state (2 atoms, 8×8×8 k-mesh, further k-points of its own for the field's response): 16 s on 4 vCPUs (Intel Xeon).", "pydefect, finite-size charge corrections, 20 runs: 2 to 4 s each on 4 vCPUs, summing to 52 s.", "Its runs, timed or not, include those on the perfect crystal, and the semilocal search for the defect's structures."]}}